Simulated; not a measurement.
{"formula": "La3CoAlS7", "space_group": "P6_3", "property": "relaxed structure and formation energy", "method": {"name": "r²SCAN", "program": "dft", "known_error": "On compounds other than oxides and halides in our tests, it missed measured formation enthalpies by 0.06 eV per atom and volumes by 1.6% on average. Its competing phases and elements may have used one too. Put on one zero, their energies agreed within 0.13 meV per atom in nine of ten, but about one magnetic run in fifty ended in another state."}, "notes": ["The hull is built from a list of measured and predicted phases of these elements, in the same method. Most of those were relaxed by a learned potential and then loosely by DFT, which in a few left the potential's cell as it was.", "In our tests the cohesive energies of 22 transition metals missed by 0.4 eV per atom on average, and a compound carries its elements' errors in proportion.", "A label such as S1 counts that element's sites, in the structure's order.", "Our list of phases has no other structure of this formula, so none was compared.", "Its gap is called direct or indirect in the zone of the magnetic cell, which is twice as large as the crystal's primitive cell and folds its bands.", "r²SCAN can choose the wrong magnetic order, or give one to a crystal that really has none."], "caution": "Some of these results are doubtful; see the notes after them.", "values": {"formation_energy_eV_per_atom": -1.939, "energy_above_hull_meV_per_atom": 7, "cohesive_energy_eV_per_atom": 5.34, "band_gap_eV": 0.83, "gap_is_direct": false, "least_direct_gap_eV": 0.85, "density_g_per_cm3": 4.41, "volume_Å3_per_atom": 22.79, "magnetic_order": "antiferromagnetic", "kind_of_order_is_decided_in_this_method": true, "net_moment_μB_per_formula_unit": 0.0, "dimensions_of_bonding": 3, "is_polar": true, "nearest_neighbours_Å": {"Al–S": 2.22, "Co–S": 2.46, "La–S": 2.89}, "neighbours": {"La": "8 S (7 at 2.89 to 3.06 and 1 at 3.68 Å), 1 Co at 3.56 Å and 1 Al at 3.68 Å [1 more S at 4.22 Å]", "Co": "6 S (3 at 2.46 and 3 at 2.60 Å) [CoS₆ octahedron, angles 84 to 93°]", "Al": "4 S (1 at 2.22 and 3 at 2.25 Å) [AlS₄ tetrahedron, angles 106 to 113°]", "S1": "1 Al at 2.22 Å and 3 La at 2.92 Å", "S2": "2 Co at 2.46 and 2.60 Å (74° apart) and 4 La (3 at 2.90 to 2.99 and 1 at 3.68 Å)", "S3": "1 Al at 2.25 Å and 3 La (1 at 2.89, 1 at 2.98 and 1 at 3.06 Å)"}, "shortest_distances_of_other_pairs_Å": {"Co–Co": 3.06}, "lowest_mixture_of_other_formulas": [{"formula": "La9Al5S21", "space_group": "R3", "share_of_atoms": 0.583, "formation_energy_eV_per_atom": -2.112, "structure_is_from": "the Materials Project"}, {"formula": "La2S3", "space_group": "Pnma", "share_of_atoms": 0.25, "formation_energy_eV_per_atom": -2.517, "structure_is_from": "the Materials Project"}, {"formula": "CoS", "space_group": "F-43m", "share_of_atoms": 0.167, "formation_energy_eV_per_atom": -0.51, "structure_is_from": "our own calculations"}], "energy_above_that_mixture_meV_per_atom": 7}, "structure": {"cell": {"a": 10.153, "c": 6.127}, "sites": [["La", "6c", 0.1438, 0.3742, 0], ["Co", "2a", 0, 0, 0.292], ["Al", "2b", "1/3", "2/3", 0.4225], ["S", "2b", "1/3", "2/3", 0.7845], ["S", "6c", 0.0891, 0.2271, 0.5612], ["S", "6c", 0.1003, 0.5792, 0.2786]], "relaxed_in": "r²SCAN", "before_relaxation": {"source": "a calculated one from the Materials Project", "space_group": "P6_3", "cell": {"a": 10.158, "c": 5.984}, "sites": [["La", "6c", 0.1401, 0.371, 0], ["Co", "2a", 0, 0, 0.2844], ["Al", "2b", "1/3", "2/3", 0.4207], ["S", "2b", "1/3", "2/3", 0.7903], ["S", "6c", 0.0841, 0.22, 0.542], ["S", "6c", 0.0995, 0.5811, 0.277]]}}, "notes_on_the_results": {"notes": ["DFT reaches this structure both by itself and after a learned potential has taken the relaxation's first steps. No distortion of lower symmetry was looked for, except any that an order of spins or orbitals brings, so the crystal may be unstable against one.", "Through its 8 S, La shares faces with 2 La and 2 Co, edges with 4 La and 1 Al, and corners with 6 La, 2 Co and 2 Al. Through its 6 S, Co shares faces with 6 La and 2 Co, and corners with 6 La. Through its 4 S, Al shares edges with 3 La, and corners with 6 La.", "The formation energy is relative to double hcp La, ferromagnetic fcc Co (lower in r²SCAN than its usual form), fcc Al and orthorhombic S₈.", "The relaxed crystal is itself among the listed phases, one from the Materials Project, and the Materials Project or the COD lists a sample in its space group.", "In its magnetic order, a distortion shifts atoms by up to 0.04 Å, which is averaged out in the structure that is given. Before that averaging, half of Co has 6 S (3 at 2.45 and 3 at 2.62 Å) and half has 6 S (3 at 2.47 and 3 at 2.58 Å).", "Without a U, the gap in r²SCAN of a compound with moments on an open d shell can be several times too narrow."]}, "run_times": {"relaxation_and_ground_state": ["The learned potential PET-OMat, first guess at the structure, which DFT may not use (24 atoms): 8 s on 4 vCPUs (AMD EPYC).", "r²SCAN single point, 3 runs (24 atoms): from 24 s (45 k-points, light settings) to 77 s (36 k-points, spin-polarised) on 4 vCPUs (AMD EPYC), summing to 2.6 min.", "r²SCAN single point, 13 runs (spin-polarised): from 13 s (24 atoms, 45 k-points, light settings) to 2.7 min (48 atoms, 48 k-points) on 16 vCPUs (AMD EPYC), summing to 8.4 min.", "r²SCAN relaxation, 3 runs (spin-polarised): from 29 s (24 atoms, 45 k-points, 5 steps) to 1.8 min (48 atoms, 3×3×3 k-mesh, 6 steps) on 16 vCPUs (AMD EPYC), summing to 3.4 min.", "r²SCAN relaxation (24 atoms, 36 k-points, spin-polarised, 8 steps): 4.4 min on 16 vCPUs (AMD EPYC).", "r²SCAN single point (24 atoms, 96 k-points, spin-polarised): 55 s on 16 vCPUs (AMD EPYC).", "r²SCAN single point with band energies, 3 runs (48 atoms, 48 k-points, spin-polarised): from 2.6 min (bands at 36 k-points) to 3.6 min (bands at 55 k-points) on 16 vCPUs (AMD EPYC), summing to 8.8 min.", "Together these used 7.1 vCPU-hours."]}}